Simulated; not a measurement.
{"formula": "NbMnRh6", "space_group": "P4/mmm", "property": "Bader charges", "method": {"name": "r²SCAN, with Bader's analysis of the density", "program": "our DFT code", "known_error": "In our tests on over 100 crystals, our DFT code's and VASP's mean charges of an element differed by 0.01 e in the median, and by about 0.3 e at most, in perchlorates, where our DFT code's match a calculation with all the electrons."}, "notes": ["A Bader charge is not an oxidation state: in a salt it's usually smaller, and in an alloy it also counts how the atoms share the space.", "Our own script averages the atoms' charges, and gives any maximum of the density on a bond between two like atoms of a non-metal or metalloid to those atoms.", "Electrons between the atoms, as in an electride, count as an atom's unless the density has a maximum there.", "The remaining notes are on the crystal's structure and ground state.", "r²SCAN can give a metal moments that are too large, or that the real one lacks, and can choose the wrong order."], "values": {"mean_charges_e": {"Nb": 1.52, "Mn": 0.91, "Rh": -0.41}, "mean_basin_volumes_Å3": {"Nb": 11.7, "Mn": 10.0, "Rh": 15.2}}, "structure": {"cell": {"a": 5.435, "c": 3.83}, "sites": [["Nb", "1a", 0, 0, 0], ["Mn", "1c", 0.5, 0.5, 0], ["Rh", "2f", 0, 0.5, 0], ["Rh", "4k", 0.2512, 0.2512, 0.5]], "relaxed_in": "r²SCAN", "starting_structure": "a calculated one from the Alexandria database"}, "ground_state": {"method": "r²SCAN", "program": "our DFT code", "energy_above_hull_meV_per_atom": 3, "magnetic_order": "antiferromagnetic"}, "run_times": {"this_property": ["Our DFT code, r²SCAN single point with Bader charges (16 atoms, 420 k-points, spin-polarised): 51 s on 16 vCPUs (AMD EPYC)."]}}